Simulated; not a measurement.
{"material": "amorphous Ge₄₄Se₅₆", "family": "selector and phase-change alloys", "design": {"base": "Ge", "second": "Se", "second_percent": 56, "third": null, "third_percent": 0, "fourth": null, "fourth_percent": 0}, "nominal_atomic_percent": {"Ge": 44.0, "Se": 56.0}, "method": "One cell of this glass, which learned potentials quenched from the melt and DFT then relaxed. One cell's values scatter about the glass's. The melts were cooled under a load, which was chosen to bring six trial glasses near their measured densities. So fast a quench leaves more disorder than a real glass has, and the composition may really crystallise or unmix. VASP then calculated the cells in r²SCAN+rVV10 at one k-point, without spin. A cell counts as relaxed if no force is over 0.15 eV/Å. A learned potential proposes how the ions follow a strain or a field, and directions in which it slides are pinned. That can leave one cell's modulus a fifth too high. The moduli are Voigt's averages, an upper bound. Neighbours are counted within 0.4 Å of the sum of their covalent radii but not across four-membered rings, and their means are over the atoms. The mean bond length averages each kind of bond's median. The formation energy is from the elements' crystals and molecules, whose runs had their own cutoff and k-meshes, with no correction. The electrons' responses are plain r²SCAN's. The spectrum is of independent electrons on a finer mesh, with the empty bands raised by HSE06's shift. Tauc's line is fitted where α is 100,000 to 400,000 per cm. The index is at 1550 nm, from that spectrum alone. The index leaves out the defects' absorption, below the Tauc gap or under 0.25 eV in r²SCAN. A nearly gapless cell's index can be a fifth from the others'.", "check_against_measurements": {"summary": "Against measurements on chalcogenide films and glasses, this method's mean error, and its root-mean-square error in a change, were: density 3% low and 4% (32 cases, and 1 with no value); Young's modulus 14% low and 20% (32 cases); index 7% high and 11% (18 cases); dielectric constant κ 4% high and 24% (8 cases, and 2 with no value); Tauc gap 22% low and 29% (27 cases). Over amorphous materials of all sorts, they were 1% high and 2% for 50 bond lengths, and 1% high and 13% for 53 coordination numbers. Between like materials the Tauc gap did no better than predicting no change. There were too few cases to judge dielectric constant κ. No formation energy or thermal conductivity was compared.", "properties": {"density": {"bar": "met", "least_change_taken_as_resolved": "10%"}, "Young's modulus": {"bar": "missed, with an error in a change of 20%, against a bar of 13% and 44% for predicting no change", "least_change_taken_as_resolved": "22%"}, "refractive index": {"bar": "missed, with an error in a change of 11%, against a bar of 3.5% and 22% for predicting no change", "least_change_taken_as_resolved": "13%"}, "mean bond length": {"bar": "missed, with an error in a change of 2.7% among films, against a bar of 2% and 22% for predicting no change", "least_change_taken_as_resolved": "4%"}, "mean coordination number": {"bar": "missed, with an error in a change of 13% (15% among films), against a bar of 10% and 69% for predicting no change", "least_change_taken_as_resolved": "17%"}}, "failed": {"Tauc gap, between like materials": "an error in a change of 29%, against a bar of 9% and 24% for predicting no change"}}, "atoms_in_the_cell": {"Ge": 44, "Se": 56}, "density_g_per_cm3": 4.675, "youngs_modulus_gpa": 25.428, "mean_coordination": 2.88, "mean_bond_length_angstrom": 2.484, "formation_energy_ev_per_atom": -0.155, "static_dielectric_constant": 16.614, "refractive_index": 3.1, "tauc_gap_ev": 1.188, "bulk_modulus_gpa": 19.868, "shear_modulus_gpa": 9.881, "electronic_dielectric_constant": 8.998, "hse06_gap_between_levels_at_gamma_ev": 1.053, "failures": [], "structure_from_the_learned_potential": {"cubic_cell_side_angstrom": 13.972, "positions_angstrom": {"Ge": [[4.59, 6.606, 5.607], [11.749, 5.561, 4.742], [0.1, 5.158, 8.821], [8.263, 3.919, 1.713], [1.773, 0.34, 7.721], [13.657, 11.014, 8.735], [0.488, 2.139, 11.613], [8.726, 7.766, 2.214], [10.928, 12.397, 2.73], [10.383, 11.618, 13.155], [2.846, 3.621, 1.231], [1.611, 6.936, 11.303], [0.313, 3.879, 0.862], [1.222, 8.894, 8.413], [5.613, 8.96, 3.83], [7.916, 4.494, 9.75], [7.901, 3.245, 6.59], [0.165, 0.527, 9.68], [9.373, 1.002, 0.114], [5.351, 5.827, 1.914], [4.914, 2.874, 9.25], [2.915, 13.909, 13.051], [5.123, 4.471, 4.206], [7.532, 0.235, 9.399], [13.08, 8.478, 6.239], [11.59, 1.692, 3.067], [8.153, 11.957, 10.588], [5.701, 2.358, 0.355], [2.94, 11.898, 1.29], [8.528, 7.272, 11.962], [1.485, 1.921, 3.915], [0.195, 7.428, 3.117], [10.925, 9.091, 3.625], [4.84, 0.3, 6.996], [6.778, 11.092, 7.071], [6.56, 8.306, 9.433], [11.89, 13.108, 5.975], [2.238, 4.694, 7.318], [2.038, 8.005, 1.212], [12.291, 2.471, 7.094], [4.358, 12.145, 4.553], [1.639, 10.776, 12.183], [10.083, 10.458, 9.943], [12.73, 5.756, 13.889]], "Se": [[9.06, 13.764, 2.201], [0.172, 6.349, 5.354], [3.158, 12.503, 11.21], [2.797, 2.214, 12.389], [10.134, 11.352, 4.688], [2.321, 11.533, 3.528], [5.331, 0.697, 10.161], [6.666, 7.93, 5.656], [10.713, 7.719, 5.744], [13.571, 7.399, 9.701], [8.023, 11.371, 12.905], [10.255, 3.207, 0.629], [13.499, 3.37, 3.175], [6.903, 2.178, 2.525], [4.645, 0.474, 4.515], [10.926, 13.875, 12.618], [2.673, 4.2, 3.772], [6.236, 10.885, 9.62], [0.365, 12.332, 6.788], [3.697, 6.673, 7.825], [6.213, 8.108, 1.621], [10.694, 1.947, 5.46], [6.244, 11.21, 3.457], [13.477, 12.463, 10.69], [13.571, 4.277, 11.075], [13.325, 1.943, 13.729], [11.527, 10.803, 1.105], [9.369, 5.08, 11.492], [3.397, 8.307, 4.258], [11.915, 0.972, 8.869], [7.448, 1.313, 12.816], [5.402, 2.967, 6.939], [9.764, 7.747, 13.912], [7.444, 13.599, 7.068], [3.4, 5.962, 0.423], [2.687, 9.123, 10.525], [6.263, 7.805, 11.875], [0.628, 2.126, 6.37], [11.32, 10.771, 7.952], [11.53, 10.077, 11.764], [4.649, 13.485, 0.684], [1.091, 13.101, 0.395], [2.608, 3.112, 9.246], [11.922, 4.722, 7.725], [0.285, 7.753, 13.373], [8.743, 2.349, 8.945], [12.922, 13.459, 3.554], [8.596, 5.528, 3.375], [8.139, 5.513, 7.653], [13.442, 9.63, 3.984], [12.002, 6.65, 2.268], [9.176, 8.23, 9.731], [6.729, 4.871, 0.121], [5.729, 4.587, 10.612], [4.291, 11.381, 6.79], [3.487, 9.98, 0.006]]}}, "structure_relaxed_by_dft": {"cubic_cell_side_angstrom": 13.935, "positions_angstrom": {"Ge": [[4.7, 6.523, 5.564], [11.674, 5.513, 5.044], [0.069, 5.097, 8.8], [8.236, 3.852, 1.72], [1.736, 0.176, 7.687], [13.458, 10.941, 8.74], [0.478, 2.141, 11.628], [8.801, 7.609, 2.253], [11.006, 12.397, 2.678], [10.393, 11.576, 13.12], [2.882, 3.681, 1.299], [1.593, 6.919, 11.312], [0.35, 4.015, 0.876], [1.125, 8.915, 8.36], [5.707, 8.914, 3.814], [7.958, 4.48, 9.558], [7.851, 2.943, 6.506], [0.199, 0.502, 9.682], [9.485, 1.035, 0.071], [5.351, 5.825, 1.907], [4.829, 2.947, 9.196], [2.843, 0.002, 13.06], [5.174, 4.384, 4.189], [7.468, 0.242, 9.449], [13.08, 8.519, 6.263], [11.68, 1.719, 2.917], [8.052, 11.959, 10.632], [5.778, 2.386, 0.102], [2.973, 11.831, 1.257], [8.431, 7.299, 11.89], [1.513, 2.007, 3.817], [0.202, 7.309, 3.098], [10.937, 9.001, 3.664], [4.696, 0.184, 7.106], [6.717, 10.973, 7.227], [6.193, 8.378, 9.568], [11.922, 13.153, 5.826], [2.186, 4.656, 7.264], [2.113, 8.126, 1.249], [12.271, 2.411, 6.974], [4.334, 12.012, 4.583], [1.674, 10.777, 12.145], [9.903, 10.45, 9.897], [12.632, 5.831, 13.869]], "Se": [[9.144, 13.799, 2.172], [0.137, 6.362, 5.439], [3.084, 12.61, 11.15], [2.779, 2.286, 12.424], [10.227, 11.438, 4.697], [2.342, 11.36, 3.482], [5.318, 0.85, 10.26], [6.764, 7.893, 5.651], [10.691, 7.74, 5.887], [13.505, 7.337, 9.653], [8.003, 11.426, 12.959], [10.288, 3.263, 0.651], [13.491, 3.487, 3.2], [6.859, 2.046, 2.343], [4.518, 0.401, 4.626], [11.058, 13.809, 12.594], [2.682, 4.308, 3.858], [6.045, 10.973, 9.758], [0.418, 12.143, 6.8], [3.68, 6.642, 7.722], [6.345, 8.09, 1.604], [10.66, 1.97, 5.282], [6.294, 11.196, 3.52], [13.418, 12.393, 10.671], [13.391, 4.203, 11.025], [13.331, 1.989, 13.772], [11.575, 10.748, 1.07], [9.366, 5.161, 11.315], [3.5, 8.179, 4.161], [11.92, 0.974, 8.809], [7.614, 1.331, 12.663], [5.263, 2.826, 6.882], [9.722, 7.661, 13.848], [7.389, 13.483, 7.154], [3.397, 6.031, 0.432], [2.692, 9.082, 10.447], [6.158, 7.853, 12.007], [0.657, 1.994, 6.305], [11.101, 10.893, 7.938], [11.377, 9.961, 11.668], [4.578, 13.537, 0.75], [1.048, 12.998, 0.406], [2.551, 3.311, 9.363], [11.819, 4.657, 7.668], [0.286, 7.803, 13.348], [8.761, 2.255, 8.912], [13.027, 13.429, 3.481], [8.508, 5.377, 3.468], [8.192, 5.287, 7.352], [13.463, 9.575, 3.981], [11.891, 6.687, 2.256], [8.88, 8.269, 9.602], [6.769, 4.87, 0.098], [5.776, 4.713, 10.41], [4.215, 11.21, 6.81], [3.612, 9.997, 13.808]]}}, "run_times": ["melt and quench on a learned NEP in LAMMPS, and an anneal on PET-MAD-S 1.6, 6 runs (100 atoms): 723 to 1,231 s each on 4 vCPUs (AMD EPYC, Intel Xeon).", "r²SCAN+rVV10 relaxation in VASP, 6 runs (100 atoms): 414 to 1,139 s each on 16 vCPUs (AMD EPYC, Intel Xeon).", "r²SCAN response to a field in VASP, 4 runs (100 atoms): 1,394 to 2,604 s each on 16 vCPUs (AMD EPYC, Intel Xeon).", "r²SCAN+rVV10 force constants in VASP, 4 runs (100 atoms): 352 to 466 s each on 16 vCPUs (Intel Xeon).", "r²SCAN+rVV10 elastic constants in VASP, 6 runs (100 atoms): 584 to 890 s each on 16 vCPUs (AMD EPYC, Intel Xeon).", "HSE06 levels in VASP, 4 runs (100 atoms): 144 to 190 s each on 16 vCPUs (AMD EPYC, Intel Xeon).", "r²SCAN optical spectrum in VASP, 4 runs (100 atoms): 378 to 600 s each on 16 vCPUs (AMD EPYC, Intel Xeon)."]}